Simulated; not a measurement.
{"formula": "Be2Si2As3P", "space_group": "C2", "property": "thermal expansion", "method": {"name": "the quasi-harmonic approximation to first order (Grüneisen's relation), by finite displacements in r²SCAN", "program": "The DFT code for the forces and stresses, with our own scripts for the phonons and their sums", "known_error": "In our test of r²SCAN on 31 insulators without moments, mostly simple and all bonded in three dimensions, the mean coefficient near 300 K was typically 9% from the measured one, and nine in ten were within 20%, while the seven whose axes were compared, all uniaxial, were typically 1 × 10⁻⁶/K off along an axis and 4 at worst, which a crystal that expands more may exceed."}, "notes": ["The phonons are frozen waves at 4 special wavevectors, in supercells of up to 16 atoms, with the crystal pulled and pushed by up to 0.8%.", "The modes and the stiffness are kept as at 0 K, so above 300 K a real crystal's coefficient usually rises further than these do.", "The full quasi-harmonic approximation, which lets the crystal soften as it swells and here, as a simplification, takes each frequency as a straight line in the strain, tends to overshoot in insulators.", "The listed modes are at the volume of 0 K, and their Grüneisen parameters are for pressure from all sides. A single mode's is less sure than a group's, above all at a low frequency.", "Left out are defects, melting and other changes of phase, and any anharmonicity beyond the modes' shift with strain.", "A mean coefficient is over the directions, and at one temperature unless a range is named. The bulk moduli are Reuss's bound. Those at 0 and 300 K are the static lattice's at those temperatures' volumes, so they have only the softening that comes from swelling. The modes are grouped by frequency, and their Grüneisen parameters are weighted by heat capacity. Those, the thermal pressures and any compliances are at the volume of 0 K with zero-point motion, and the mean coefficient is the thermal pressure over three times the modulus there.", "Wavevectors q are in the reciprocal axes of the conventional cell.", "The remaining notes are on the crystal's structure and ground state.", "The gap in r²SCAN is typically 20 to 30% too narrow, by our tests."], "values": {"mean_linear_expansion_at_300_K_1e-6_per_K": 5.1, "expansion_by_axis_at_300_K_1e-6_per_K": {"a": 5.1, "b": 5.2, "c": 5.0}, "principal_expansions_at_300_K_1e-6_per_K": [5.0, 5.2, 5.3], "mean_linear_expansion_by_temperature_1e-6_per_K": {"100 K": 0.9, "200 K": 3.5, "300 K": 5.1, "400 K": 6.0, "500 K": 6.4, "700 K": 6.8, "1000 K": 7.1, "1300 K": 7.2}, "mean_linear_expansion_from_300_to_1000_K_1e-6_per_K": 6.6, "fully_quasi_harmonic_expansion_at_300_K_1e-6_per_K": 5.2, "mean_gruneisen_parameter_at_300_K": 0.73, "mean_frequency_by_third_of_the_modes_cm-1": {"lowest": 135, "middle": 321, "highest": 507}, "gruneisen_parameter_by_third_of_the_modes": {"lowest": 0.1, "middle": 0.9, "highest": 1.4}, "part_of_mean_expansion_by_third_of_the_modes_1e-6_per_K": {"lowest": 0.3, "middle": 2.2, "highest": 2.6}, "thermal_pressure_at_300_K_MPa_per_K": 1.3, "zero_point_swelling_percent_of_volume": 0.68, "volume_at_300_K_Å3_per_atom": 18.5, "density_at_300_K_g_per_cm3": 3.7, "static_bulk_modulus_GPa": 88, "bulk_modulus_at_0_K_GPa": 86, "bulk_modulus_at_300_K_GPa": 85, "heat_capacity_at_constant_pressure_at_300_K_J_per_K_mol_atoms": 20.1, "specific_heat_at_300_K_J_per_g_K": 0.487, "calculated_wavevectors": [{"at": "q = (1, 0, 0)", "percent_of_zone": 25.0, "modes_as_cm-1_and_gruneisen_parameter": [[106, 0.0], [108, 0.1], [117, 0.0], [119, 0.0], [132, -0.5], [142, -0.2], [153, -0.3], [154, -0.2], [171, 1.06], [225, 0.74], [277, 0.94], [277, 0.92], [387, 1.23], [390, 1.23], [396, 1.27], [422, 1.17], [447, 1.51], [462, 1.21], [494, 1.68], [503, 1.62], [538, 1.29], [549, 1.2], [561, 1.43], [568, 1.41]]}, {"at": "q = (1/2, 1/2, 0)", "percent_of_zone": 25.0, "modes_as_cm-1_and_gruneisen_parameter": [[108, 0.2], [125, 0.2], [126, 0.4], [140, 0.3], [143, 0.2], [155, 0.2], [170, 0.89], [183, 0.62], [189, 0.34], [238, 0.73], [246, 0.88], [262, 0.74], [385, 1.12], [393, 1.05], [402, 1.12], [416, 1.09], [448, 1.2], [457, 1.3], [499, 1.54], [503, 1.59], [512, 1.37], [516, 1.61], [540, 1.77], [543, 1.49]]}, {"at": "q = (1, 0, 1/2)", "percent_of_zone": 25.0, "modes_as_cm-1_and_gruneisen_parameter": [[105, 0.2], [124, 0.4], [129, 0.1], [140, 0.1], [148, 0.3], [157, 0.1], [166, 1.0], [177, 0.57], [191, 0.32], [238, 0.85], [253, 0.92], [257, 0.68], [386, 1.1], [390, 1.1], [401, 1.09], [421, 1.05], [452, 1.09], [453, 1.39], [498, 1.57], [499, 1.58], [508, 1.65], [529, 1.62], [529, 1.35], [548, 1.63]]}, {"at": "q = (1/2, 1/2, 1/2)", "percent_of_zone": 25.0, "modes_as_cm-1_and_gruneisen_parameter": [[97, -0.5], [99, -0.5], [105, -0.5], [109, -0.5], [116, -0.2], [135, -0.1], [161, 0.6], [180, 0.3], [202, 1.0], [249, 0.77], [269, 0.92], [282, 0.91], [397, 1.07], [405, 0.98], [410, 1.08], [420, 1.05], [451, 1.12], [463, 1.25], [505, 1.58], [511, 1.55], [513, 1.53], [523, 1.41], [552, 1.53], [557, 1.63]]}]}, "structure": {"cell": {"a": 11.766, "b": 5.283, "c": 5.275, "beta": 116.52}, "sites": [["Be", "4c", 0.1219, 0, 0.8638], ["Si", "4c", 0.1232, 0.5138, 0.379], ["As", "2a", 0, 0.2419, 0], ["As", "4c", 0.25, 0.2577, 0.7682], ["P", "2b", 0, 0.7697, 0.5]], "relaxed_in": "r²SCAN", "starting_structure": "a calculated one from the Open Quantum Materials Database"}, "ground_state": {"method": "r²SCAN", "program": "dft", "energy_above_hull_meV_per_atom": 4, "magnetic_order": "none"}, "notes_on_the_results": {"notes": ["As a check, a set that samples the zone more coarsely (2 special wavevectors, in supercells of up to 16 atoms) gives a mean coefficient of 5.2 × 10⁻⁶/K and a mean Grüneisen parameter of 0.74, both at 300 K. In one direction the two sets' coefficients differ by up to 0.2 × 10⁻⁶/K. Both sets were chosen by the learned potentials PET-OMAD and PET-MAD, which give 4.8 and 5.6 × 10⁻⁶/K for the mean coefficient at 300 K, on structures that the potentials relaxed and DFT didn't.", "In the coarser set of wavevectors, the Grüneisen parameters of the groups of modes differ by up to 0.02, and their mean frequencies by up to 1%.", "Modes with a negative Grüneisen parameter cancel 6% of what the rest adds to the mean coefficient. In the coarser set that share is 4%.", "In so low a symmetry the expansion's principal directions needn't be the cell's axes. That of the lowest coefficient lies at 47° to a, 90° to b and 17° to c, and that of the highest at 43° to a, 90° to b and 73° to c. At the rate that holds at 300 K, β changes by −0.01° for each 1000 K.", "In DFT the crystal has no imaginary mode at the wavevectors that were calculated for these numbers, near the volume that zero-point motion gives it. It is stable throughout the zone in the learned potentials PET-OMAD, PET-MAD and PET-OMat, on structures that the potentials relaxed and DFT didn't.", "A separate calculation of its harmonic spectrum, by frozen waves, found no imaginary mode at its own wavevectors."]}, "run_times": {"this_property": ["The learned potential PET-OMAD, relaxation, and quasi-harmonic phonons in supercells (8-atom unit cell): 57 s on 4 vCPUs (Intel Xeon).", "The learned potential PET-MAD, relaxation, and quasi-harmonic phonons in supercells (8-atom unit cell): 80 s on 4 vCPUs (Intel Xeon).", "The learned potential PET-OMat, relaxation, and quasi-harmonic phonons in supercells (8-atom unit cell): 51 s on 4 vCPUs (Intel Xeon).", "r²SCAN single point, 52 runs (8 atoms, 147 k-points): 14 to 31 s each on 4 vCPUs (AMD EPYC), summing to 18 min.", "r²SCAN single point, 600 runs (16 atoms): from 7 s (72 k-points) to 33 s (90 k-points) on 16 vCPUs (AMD EPYC), summing to 2.0 h.", "Together these used 33 vCPU-hours."]}}